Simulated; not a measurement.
{"material": "amorphous Ba₀.₆Al₀.₄O₁.₂ on GaN", "family": "amorphous insulators on GaN and silicon carbide", "design": {"channel": "GaN", "host": "Ba", "guest": "Al", "share": 0.4, "nitrogen": 0}, "what": "one periodic stack of amorphous Ba₀.₆Al₀.₄O₁.₂ and GaN(0001), with two interfaces", "formula": "Al20Ba30Ga120H18N120O69", "method": "Quenched from the melt with the learned potential PET-MAD, and partly relaxed in r²SCAN with the channel's inner planes held. The barriers use this stack's line-up, HSE06 edges for the channel, and dielectric-dependent PBE0 edges for the vibrating glass. The channel is two mirrored halves, whose backs are capped with hydrogen and face each other across a gap.", "check_against_measurements": {"summary": "Barriers for holes were compared with 18 photoemission values from three groups, mostly of simple oxides on GaN. A change of insulator within one group's values was 0.63 eV off, against 1.03 eV for predicting no change, but among the metal oxides alone it was hardly better than predicting no change. Barriers for electrons failed the same check (1.6 eV off, no better than no change), and oxynitrides, the interface's own dipole and the other properties are unchecked.", "properties": {"barrier for holes": {"bar": "missed, with an error in a change of 0.63 eV, where 0.5 was allowed and predicting no change gives 1.03", "least_change_taken_as_resolved": "0.65 eV"}}, "failed": {"barrier for electrons": "an error in a change of 1.63 eV, against a bar of 0.50 and 1.60 for predicting no change"}}, "caveats": ["The hybrid's gaps of these glasses can miss those of real films by about 2 eV either way. Silica's is 9.9 eV against a measured 8.9 (Afanas'ev and Stesmans, 2000), and MgO's barriers on GaN are 2.3 eV for holes and 0.1 for electrons, against a measured 1.2 and 2.8 (Supardan and colleagues, 2019)."], "caution": "Some of these results are doubtful; see the notes after them.", "quench_ps": 13.8, "barriers_ev": {"electrons": 1.493, "holes": 0.712}, "r2scan_gap_at_one_k_point_ev": 1.794, "largest_force_left_ev_angstrom": 0.098, "structure_from_learned_potential": {"lattice_angstrom": [[9.567, 5.524, 0.0], [-9.567, 5.524, 0.0], [0.0, 0.0, 51.536]], "sites_fractional": [["Ga", 0.9812, 0.4916, 0.5434], ["Ga", 0.1642, 0.8316, 0.5441], ["Ga", 0.0036, 0.0038, 0.543], ["Ga", 0.1665, 0.3347, 0.544], ["Ga", 0.3274, 0.6653, 0.5474], ["Ga", 0.3357, 0.1704, 0.5458], ["Ga", 0.5056, 0.5055, 0.5458], ["Ga", 0.6615, 0.8378, 0.5436], ["Ga", 0.5036, 0.0083, 0.5463], ["Ga", 0.6912, 0.343, 0.545], ["Ga", 0.8321, 0.6775, 0.5435], ["Ga", 0.8358, 0.1714, 0.5325], ["N", 0.1579, 0.6595, 0.5329], ["N", 0.3332, 0.0018, 0.5332], ["N", 0.1693, 0.1697, 0.5313], ["N", 0.3352, 0.5012, 0.5332], ["N", 0.4933, 0.8359, 0.5328], ["N", 0.5112, 0.3363, 0.5348], ["N", 0.6654, 0.6733, 0.5312], ["N", 0.8353, 0.0022, 0.5313], ["N", 0.6681, 0.1712, 0.5299], ["N", 0.8323, 0.5153, 0.5297], ["N", 0.0007, 0.8384, 0.531], ["N", 0.0041, 0.3392, 0.5301], ["Ga", 0.1663, 0.6659, 0.4947], ["Ga", 0.3332, 0.0004, 0.4948], ["Ga", 0.1677, 0.1671, 0.4939], ["Ga", 0.3347, 0.5013, 0.4949], ["Ga", 0.498, 0.8333, 0.4948], ["Ga", 0.5016, 0.3341, 0.4954], ["Ga", 0.6663, 0.6665, 0.4938], ["Ga", 0.8335, 0.9963, 0.4926], ["Ga", 0.6623, 0.1668, 0.4923], ["Ga", 0.833, 0.502, 0.493], ["Ga", 0.0002, 0.8331, 0.4936], ["Ga", 0.0047, 0.3379, 0.4922], ["N", 0.0, 0.5, 0.4816], ["N", 0.1667, 0.8333, 0.4816], ["N", 0.0, 0.0, 0.4816], ["N", 0.1667, 0.3333, 0.4816], ["N", 0.3333, 0.6667, 0.4816], ["N", 0.3333, 0.1667, 0.4816], ["N", 0.5, 0.5, 0.4816], ["N", 0.6667, 0.8333, 0.4816], ["N", 0.5, 0.0, 0.4816], ["N", 0.6667, 0.3333, 0.4816], ["N", 0.8333, 0.6667, 0.4816], ["N", 0.8333, 0.1667, 0.4816], ["Ga", 0.0, 0.5, 0.4436], ["Ga", 0.1667, 0.8333, 0.4436], ["Ga", 0.0, 0.0, 0.4436], ["Ga", 0.1667, 0.3333, 0.4436], ["Ga", 0.3333, 0.6667, 0.4436], ["Ga", 0.3333, 0.1667, 0.4436], ["Ga", 0.5, 0.5, 0.4436], ["Ga", 0.6667, 0.8333, 0.4436], ["Ga", 0.5, 0.0, 0.4436], ["Ga", 0.6667, 0.3333, 0.4436], ["Ga", 0.8333, 0.6667, 0.4436], ["Ga", 0.8333, 0.1667, 0.4436], ["N", 0.1667, 0.6667, 0.4312], ["N", 0.3333, 1.0, 0.4312], ["N", 0.1667, 0.1667, 0.4312], ["N", 0.3333, 0.5, 0.4312], ["N", 0.5, 0.8333, 0.4312], ["N", 0.5, 0.3333, 0.4312], ["N", 0.6667, 0.6667, 0.4312], ["N", 0.8333, 1.0, 0.4312], ["N", 0.6667, 0.1667, 0.4312], ["N", 0.8333, 0.5, 0.4312], ["N", 0.0, 0.8333, 0.4312], ["N", 1.0, 0.3333, 0.4312], ["Ga", 0.1667, 0.6667, 0.3932], ["Ga", 0.3333, 1.0, 0.3932], ["Ga", 0.1667, 0.1667, 0.3932], ["Ga", 0.3333, 0.5, 0.3932], ["Ga", 0.5, 0.8333, 0.3932], ["Ga", 0.5, 0.3333, 0.3932], ["Ga", 0.6667, 0.6667, 0.3932], ["Ga", 0.8333, 1.0, 0.3932], ["Ga", 0.6667, 0.1667, 0.3932], ["Ga", 0.8333, 0.5, 0.3932], ["Ga", 0.0, 0.8333, 0.3932], ["Ga", 1.0, 0.3333, 0.3932], ["N", 0.0, 0.5, 0.3808], ["N", 0.1667, 0.8333, 0.3808], ["N", 0.0, 0.0, 0.3808], ["N", 0.1667, 0.3333, 0.3808], ["N", 0.3333, 0.6667, 0.3808], ["N", 0.3333, 0.1667, 0.3808], ["N", 0.5, 0.5, 0.3808], ["N", 0.6667, 0.8333, 0.3808], ["N", 0.5, 0.0, 0.3808], ["N", 0.6667, 0.3333, 0.3808], ["N", 0.8333, 0.6667, 0.3808], ["N", 0.8333, 0.1667, 0.3808], ["Ga", 0.0, 0.5, 0.3428], ["Ga", 0.1667, 0.8333, 0.3428], ["Ga", 0.0, 0.0, 0.3428], ["Ga", 0.1667, 0.3333, 0.3428], ["Ga", 0.3333, 0.6667, 0.3428], ["Ga", 0.3333, 0.1667, 0.3428], ["Ga", 0.5, 0.5, 0.3428], ["Ga", 0.6667, 0.8333, 0.3428], ["Ga", 0.5, 0.0, 0.3428], ["Ga", 0.6667, 0.3333, 0.3428], ["Ga", 0.8333, 0.6667, 0.3428], ["Ga", 0.8333, 0.1667, 0.3428], ["N", 0.1667, 0.6667, 0.3304], ["N", 0.3333, 1.0, 0.3304], ["N", 0.1667, 0.1667, 0.3304], ["N", 0.3333, 0.5, 0.3304], ["N", 0.5, 0.8333, 0.3304], ["N", 0.5, 0.3333, 0.3304], ["N", 0.6667, 0.6667, 0.3304], ["N", 0.8333, 1.0, 0.3304], ["N", 0.6667, 0.1667, 0.3304], ["N", 0.8333, 0.5, 0.3304], ["N", 0.0, 0.8333, 0.3304], ["N", 1.0, 0.3333, 0.3304], ["H", 0.3333, 1.0, 0.3106], ["H", 0.1667, 0.1667, 0.3106], ["H", 0.3333, 0.5, 0.3106], ["H", 0.5, 0.8333, 0.3106], ["H", 0.6667, 0.6667, 0.3106], ["H", 0.6667, 0.1667, 0.3106], ["H", 0.8333, 0.5, 0.3106], ["H", 0.0, 0.8333, 0.3106], ["H", 1.0, 0.3333, 0.3106], ["Ga", 0.9998, 0.5048, 0.9999], ["Ga", 0.1685, 0.8343, 0.0001], ["Ga", 0.9982, 0.9985, 0.9982], ["Ga", 0.1663, 0.3315, 0.0084], ["Ga", 0.3337, 0.6676, 0.9989], ["Ga", 0.336, 0.1662, 0.9997], ["Ga", 0.4997, 0.498, 0.9994], ["Ga", 0.6683, 0.8334, 0.0002], ["Ga", 0.5005, 0.9965, 0.9988], ["Ga", 0.6667, 0.3331, 0.9976], ["Ga", 0.8334, 0.6672, 0.002], ["Ga", 0.8413, 0.1698, 0.9965], ["N", 0.1689, 0.6685, 0.0123], ["N", 0.3352, 0.9992, 0.0122], ["N", 0.1659, 0.1636, 0.0127], ["N", 0.3343, 0.5004, 0.0123], ["N", 0.4999, 0.8311, 0.0128], ["N", 0.5003, 0.3312, 0.0123], ["N", 0.6657, 0.6653, 0.0128], ["N", 0.8362, 0.0026, 0.0116], ["N", 0.6703, 0.1672, 0.0101], ["N", 0.8315, 0.4978, 0.0127], ["N", 0.0011, 0.8346, 0.0126], ["N", 0.0017, 0.3384, 0.0127], ["Ga", 0.1674, 0.6672, 0.0501], ["Ga", 0.3342, 0.9995, 0.0501], ["Ga", 0.1665, 0.1634, 0.0511], ["Ga", 0.3362, 0.5029, 0.051], ["Ga", 0.5002, 0.8336, 0.0502], ["Ga", 0.5007, 0.3329, 0.0499], ["Ga", 0.6666, 0.6669, 0.0504], ["Ga", 0.8339, 0.0008, 0.0496], ["Ga", 0.6672, 0.1669, 0.0489], ["Ga", 0.8323, 0.4989, 0.0503], ["Ga", 0.0004, 0.8338, 0.0504], ["Ga", 0.9972, 0.3336, 0.051], ["N", 0.0, 0.5, 0.0628], ["N", 0.1667, 0.8333, 0.0628], ["N", 0.0, 0.0, 0.0628], ["N", 0.1667, 0.3333, 0.0628], ["N", 0.3333, 0.6667, 0.0628], ["N", 0.3333, 0.1667, 0.0628], ["N", 0.5, 0.5, 0.0628], ["N", 0.6667, 0.8333, 0.0628], ["N", 0.5, 0.0, 0.0628], ["N", 0.6667, 0.3333, 0.0628], ["N", 0.8333, 0.6667, 0.0628], ["N", 0.8333, 0.1667, 0.0628], ["Ga", 0.0, 0.5, 0.1008], ["Ga", 0.1667, 0.8333, 0.1008], ["Ga", 0.0, 0.0, 0.1008], ["Ga", 0.1667, 0.3333, 0.1008], ["Ga", 0.3333, 0.6667, 0.1008], ["Ga", 0.3333, 0.1667, 0.1008], ["Ga", 0.5, 0.5, 0.1008], ["Ga", 0.6667, 0.8333, 0.1008], ["Ga", 0.5, 0.0, 0.1008], ["Ga", 0.6667, 0.3333, 0.1008], ["Ga", 0.8333, 0.6667, 0.1008], ["Ga", 0.8333, 0.1667, 0.1008], ["N", 0.1667, 0.6667, 0.1132], ["N", 0.3333, 1.0, 0.1132], ["N", 0.1667, 0.1667, 0.1132], ["N", 0.3333, 0.5, 0.1132], ["N", 0.5, 0.8333, 0.1132], ["N", 0.5, 0.3333, 0.1132], ["N", 0.6667, 0.6667, 0.1132], ["N", 0.8333, 1.0, 0.1132], ["N", 0.6667, 0.1667, 0.1132], ["N", 0.8333, 0.5, 0.1132], ["N", 0.0, 0.8333, 0.1132], ["N", 1.0, 0.3333, 0.1132], ["Ga", 0.1667, 0.6667, 0.1512], ["Ga", 0.3333, 1.0, 0.1512], ["Ga", 0.1667, 0.1667, 0.1512], ["Ga", 0.3333, 0.5, 0.1512], ["Ga", 0.5, 0.8333, 0.1512], ["Ga", 0.5, 0.3333, 0.1512], ["Ga", 0.6667, 0.6667, 0.1512], ["Ga", 0.8333, 1.0, 0.1512], ["Ga", 0.6667, 0.1667, 0.1512], ["Ga", 0.8333, 0.5, 0.1512], ["Ga", 0.0, 0.8333, 0.1512], ["Ga", 1.0, 0.3333, 0.1512], ["N", 0.0, 0.5, 0.1636], ["N", 0.1667, 0.8333, 0.1636], ["N", 0.0, 0.0, 0.1636], ["N", 0.1667, 0.3333, 0.1636], ["N", 0.3333, 0.6667, 0.1636], ["N", 0.3333, 0.1667, 0.1636], ["N", 0.5, 0.5, 0.1636], ["N", 0.6667, 0.8333, 0.1636], ["N", 0.5, 0.0, 0.1636], ["N", 0.6667, 0.3333, 0.1636], ["N", 0.8333, 0.6667, 0.1636], ["N", 0.8333, 0.1667, 0.1636], ["Ga", 0.0, 0.5, 0.2016], ["Ga", 0.1667, 0.8333, 0.2016], ["Ga", 0.0, 0.0, 0.2016], ["Ga", 0.1667, 0.3333, 0.2016], ["Ga", 0.3333, 0.6667, 0.2016], ["Ga", 0.3333, 0.1667, 0.2016], ["Ga", 0.5, 0.5, 0.2016], ["Ga", 0.6667, 0.8333, 0.2016], ["Ga", 0.5, 0.0, 0.2016], ["Ga", 0.6667, 0.3333, 0.2016], ["Ga", 0.8333, 0.6667, 0.2016], ["Ga", 0.8333, 0.1667, 0.2016], ["N", 0.1667, 0.6667, 0.214], ["N", 0.3333, 1.0, 0.214], ["N", 0.1667, 0.1667, 0.214], ["N", 0.3333, 0.5, 0.214], ["N", 0.5, 0.8333, 0.214], ["N", 0.5, 0.3333, 0.214], ["N", 0.6667, 0.6667, 0.214], ["N", 0.8333, 1.0, 0.214], ["N", 0.6667, 0.1667, 0.214], ["N", 0.8333, 0.5, 0.214], ["N", 0.0, 0.8333, 0.214], ["N", 1.0, 0.3333, 0.214], ["H", 0.3333, 1.0, 0.2338], ["H", 0.1667, 0.1667, 0.2338], ["H", 0.3333, 0.5, 0.2338], ["H", 0.5, 0.8333, 0.2338], ["H", 0.6667, 0.6667, 0.2338], ["H", 0.6667, 0.1667, 0.2338], ["H", 0.8333, 0.5, 0.2338], ["H", 0.0, 0.8333, 0.2338], ["H", 1.0, 0.3333, 0.2338], ["O", 0.1801, 0.8246, 0.7892], ["O", 0.8451, 0.3868, 0.5709], ["Ba", 0.2347, 0.6675, 0.8199], ["Al", 0.2018, 0.4706, 0.7018], ["O", 0.2134, 0.939, 0.7229], ["Ba", 0.4798, 0.6116, 0.8954], ["O", 0.8326, 0.6562, 0.9651], ["O", 0.9913, 0.6904, 0.9187], ["Al", 0.502, 0.8159, 0.953], ["O", 0.7223, 0.9802, 0.7781], ["O", 0.6659, 0.3551, 0.9616], ["O", 0.5842, 0.234, 0.8955], ["Al", 0.557, 0.1463, 0.8669], ["O", 0.8826, 0.9985, 0.8824], ["Al", 0.1531, 0.1649, 0.5926], ["Ba", 0.9536, 0.3196, 0.7473], ["Al", 0.5684, 0.8421, 0.7924], ["O", 0.1999, 0.5593, 0.8996], ["Ba", 0.272, 0.8139, 0.9097], ["O", 0.3119, 0.1865, 0.5807], ["Ba", 0.8986, 0.975, 0.6433], ["O", 0.6133, 0.7093, 0.7991], ["O", 0.4131, 0.9692, 0.8639], ["O", 0.5376, 0.5428, 0.5806], ["O", 0.9548, 0.2952, 0.8858], ["O", 0.3445, 0.6659, 0.9632], ["O", 0.6852, 0.0797, 0.8618], ["Al", 0.9961, 0.1167, 0.7073], ["O", 0.1947, 0.0174, 0.9175], ["O", 0.6584, 0.831, 0.9649], ["O", 0.0423, 0.904, 0.8245], ["O", 0.7631, 0.3256, 0.773], ["Ba", 0.2151, 0.7287, 0.7455], ["Ba", 0.945, 0.8002, 0.7282], ["Ba", 0.4921, 0.8691, 0.6146], ["Al", 0.1189, 0.3088, 0.8254], ["Al", 0.166, 0.998, 0.9509], ["O", 0.4956, 0.8254, 0.6788], ["O", 0.0108, 0.8174, 0.6264], ["O", 0.0075, 0.9964, 0.6857], ["Al", 0.9997, 0.8397, 0.5935], ["O", 0.0142, 0.9932, 0.9627], ["Ba", 0.1405, 0.0805, 0.8723], ["O", 0.4915, 0.4099, 0.6413], ["O", 0.682, 0.5894, 0.8621], ["Ba", 0.5119, 0.233, 0.6134], ["Al", 0.0136, 0.7755, 0.8012], ["Ba", 0.329, 0.0665, 0.8087], ["O", 0.3111, 0.1416, 0.9649], ["Al", 0.8394, 0.5079, 0.7783], ["Ba", 0.3339, 0.4789, 0.6137], ["Ba", 0.7503, 0.1901, 0.8116], ["Ba", 0.6076, 0.867, 0.7313], ["O", 0.8962, 0.7928, 0.7786], ["Al", 0.8696, 0.1367, 0.869], ["Al", 0.6686, 0.5135, 0.9529], ["O", 0.1354, 0.1805, 0.6252], ["O", 0.2394, 0.3306, 0.8916], ["Al", 0.9928, 0.672, 0.9516], ["Ba", 0.6079, 0.6076, 0.6669], ["O", 0.9386, 0.5931, 0.8062], ["Al", 0.336, 0.6759, 0.6715], ["Ba", 0.1259, 0.4161, 0.9429], ["O", 0.2421, 0.2532, 0.8208], ["Ba", 0.6243, 0.0877, 0.6745], ["Ba", 0.6876, 0.1483, 0.9341], ["Ba", 0.7768, 0.8157, 0.8436], ["O", 0.6779, 0.8526, 0.5788], ["O", 0.4115, 0.0552, 0.6488], ["O", 0.3458, 0.5208, 0.6791], ["Ba", 0.8116, 0.5013, 0.8887], ["O", 0.6776, 0.5127, 0.7813], ["O", 0.5205, 0.9225, 0.8171], ["O", 0.2801, 0.6741, 0.6396], ["O", 0.5249, 0.8354, 0.9195], ["Ba", 0.2808, 0.2498, 0.6696], ["O", 0.3815, 0.2281, 0.711], ["Al", 0.2556, 0.1096, 0.7333], ["O", 0.5526, 0.066, 0.5795], ["O", 0.5081, 0.4896, 0.9644], ["Ba", 0.3387, 0.453, 0.7711], ["O", 0.0138, 0.9998, 0.5805], ["O", 0.1243, 0.2963, 0.5786], ["O", 0.2184, 0.4866, 0.7353], ["O", 0.6533, 0.7308, 0.6253], ["O", 0.5137, 0.7561, 0.8565], ["O", 0.0848, 0.2929, 0.6954], ["O", 0.1431, 0.8326, 0.9634], ["O", 0.9541, 0.1665, 0.8372], ["Ba", 0.4149, 0.2807, 0.9236], ["Ba", 0.5791, 0.3403, 0.7426], ["Al", 0.7115, 0.6836, 0.7749], ["Ba", 0.9993, 0.0596, 0.787], ["O", 0.9323, 0.5706, 0.7484], ["O", 0.5655, 0.232, 0.8378], ["O", 0.1245, 0.8097, 0.5786], ["O", 0.4946, 0.967, 0.9636], ["O", 0.0095, 0.5351, 0.9646], ["Ba", 0.8264, 0.854, 0.928], ["Al", 0.6742, 0.7033, 0.5929], ["Al", 0.14, 0.4089, 0.8807], ["O", 0.0862, 0.1042, 0.7356], ["O", 0.6723, 0.6866, 0.7417], ["O", 0.8246, 0.0803, 0.7137], ["O", 0.1901, 0.6247, 0.6925], ["O", 0.1707, 0.4484, 0.8469], ["O", 0.6601, 0.5437, 0.9203], ["Al", 0.5281, 0.914, 0.8515], ["O", 0.8325, 0.7103, 0.5801], ["O", 0.8902, 0.2058, 0.9627], ["Ba", 0.8237, 0.1482, 0.5917], ["O", 0.7348, 0.0912, 0.6337], ["Ba", 0.1966, 0.8875, 0.6696], ["Ba", 0.0847, 0.6156, 0.609], ["Ba", 0.5337, 0.4412, 0.829], ["O", 0.0901, 0.3523, 0.7932], ["O", 0.3395, 0.1831, 0.7637], ["O", 0.3035, 0.6556, 0.5822], ["O", 0.4206, 0.7464, 0.7725]]}, "structure_after_r2scan": {"lattice_angstrom": [[9.567, 5.524, 0.0], [-9.567, 5.524, 0.0], [0.0, 0.0, 51.536]], "sites_fractional": [["Ga", 0.9822, 0.4904, 0.5441], ["Ga", 0.1656, 0.8296, 0.5444], ["Ga", 0.004, 0.001, 0.5434], ["Ga", 0.166, 0.3319, 0.5446], ["Ga", 0.3278, 0.663, 0.5481], ["Ga", 0.3363, 0.1691, 0.5458], ["Ga", 0.5064, 0.5034, 0.5458], ["Ga", 0.6617, 0.8351, 0.5443], ["Ga", 0.5037, 0.0058, 0.5472], ["Ga", 0.6915, 0.3419, 0.5453], ["Ga", 0.8323, 0.6748, 0.5435], ["Ga", 0.8368, 0.1712, 0.5338], ["N", 0.1592, 0.6579, 0.5331], ["N", 0.3343, 0.0004, 0.5334], ["N", 0.1691, 0.1674, 0.5315], ["N", 0.3352, 0.4987, 0.5335], ["N", 0.494, 0.8341, 0.5332], ["N", 0.5113, 0.3348, 0.5346], ["N", 0.6661, 0.6719, 0.5312], ["N", 0.8358, 0.0011, 0.5317], ["N", 0.6682, 0.1694, 0.5305], ["N", 0.8332, 0.5131, 0.5299], ["N", 0.0013, 0.8363, 0.5312], ["N", 0.0051, 0.3383, 0.5303], ["Ga", 0.1663, 0.6655, 0.495], ["Ga", 0.3335, 0.0002, 0.4951], ["Ga", 0.1676, 0.167, 0.4941], ["Ga", 0.3344, 0.501, 0.4952], ["Ga", 0.4979, 0.8331, 0.4952], ["Ga", 0.5018, 0.334, 0.4955], ["Ga", 0.6664, 0.6666, 0.494], ["Ga", 0.8335, 0.9965, 0.4931], ["Ga", 0.6627, 0.1666, 0.4929], ["Ga", 0.8331, 0.5019, 0.4931], ["Ga", 0.0003, 0.8329, 0.4938], ["Ga", 0.0045, 0.3376, 0.4925], ["N", 0.0, 0.5, 0.4816], ["N", 0.1667, 0.8333, 0.4816], ["N", 0.0, 0.0, 0.4816], ["N", 0.1667, 0.3333, 0.4816], ["N", 0.3333, 0.6667, 0.4816], ["N", 0.3333, 0.1667, 0.4816], ["N", 0.5, 0.5, 0.4816], ["N", 0.6667, 0.8333, 0.4816], ["N", 0.5, 0.0, 0.4816], ["N", 0.6667, 0.3333, 0.4816], ["N", 0.8333, 0.6667, 0.4816], ["N", 0.8333, 0.1667, 0.4816], ["Ga", 0.0, 0.5, 0.4436], ["Ga", 0.1667, 0.8333, 0.4436], ["Ga", 0.0, 0.0, 0.4436], ["Ga", 0.1667, 0.3333, 0.4436], ["Ga", 0.3333, 0.6667, 0.4436], ["Ga", 0.3333, 0.1667, 0.4436], ["Ga", 0.5, 0.5, 0.4436], ["Ga", 0.6667, 0.8333, 0.4436], ["Ga", 0.5, 0.0, 0.4436], ["Ga", 0.6667, 0.3333, 0.4436], ["Ga", 0.8333, 0.6667, 0.4436], ["Ga", 0.8333, 0.1667, 0.4436], ["N", 0.1667, 0.6667, 0.4312], ["N", 0.3333, 1.0, 0.4312], ["N", 0.1667, 0.1667, 0.4312], ["N", 0.3333, 0.5, 0.4312], ["N", 0.5, 0.8333, 0.4312], ["N", 0.5, 0.3333, 0.4312], ["N", 0.6667, 0.6667, 0.4312], ["N", 0.8333, 1.0, 0.4312], ["N", 0.6667, 0.1667, 0.4312], ["N", 0.8333, 0.5, 0.4312], ["N", 0.0, 0.8333, 0.4312], ["N", 1.0, 0.3333, 0.4312], ["Ga", 0.1667, 0.6667, 0.3932], ["Ga", 0.3333, 1.0, 0.3932], ["Ga", 0.1667, 0.1667, 0.3932], ["Ga", 0.3333, 0.5, 0.3932], ["Ga", 0.5, 0.8333, 0.3932], ["Ga", 0.5, 0.3333, 0.3932], ["Ga", 0.6667, 0.6667, 0.3932], ["Ga", 0.8333, 1.0, 0.3932], ["Ga", 0.6667, 0.1667, 0.3932], ["Ga", 0.8333, 0.5, 0.3932], ["Ga", 0.0, 0.8333, 0.3932], ["Ga", 1.0, 0.3333, 0.3932], ["N", 0.0, 0.5, 0.3808], ["N", 0.1667, 0.8333, 0.3808], ["N", 0.0, 0.0, 0.3808], ["N", 0.1667, 0.3333, 0.3808], ["N", 0.3333, 0.6667, 0.3808], ["N", 0.3333, 0.1667, 0.3808], ["N", 0.5, 0.5, 0.3808], ["N", 0.6667, 0.8333, 0.3808], ["N", 0.5, 0.0, 0.3808], ["N", 0.6667, 0.3333, 0.3808], ["N", 0.8333, 0.6667, 0.3808], ["N", 0.8333, 0.1667, 0.3808], ["Ga", 0.0, 0.5, 0.3428], ["Ga", 0.1667, 0.8333, 0.3428], ["Ga", 0.0, 0.0, 0.3428], ["Ga", 0.1667, 0.3333, 0.3428], ["Ga", 0.3333, 0.6667, 0.3428], ["Ga", 0.3333, 0.1667, 0.3428], ["Ga", 0.5, 0.5, 0.3428], ["Ga", 0.6667, 0.8333, 0.3428], ["Ga", 0.5, 0.0, 0.3428], ["Ga", 0.6667, 0.3333, 0.3428], ["Ga", 0.8333, 0.6667, 0.3428], ["Ga", 0.8333, 0.1667, 0.3428], ["N", 0.1667, 0.6667, 0.3304], ["N", 0.3333, 1.0, 0.3304], ["N", 0.1667, 0.1667, 0.3304], ["N", 0.3333, 0.5, 0.3304], ["N", 0.5, 0.8333, 0.3304], ["N", 0.5, 0.3333, 0.3304], ["N", 0.6667, 0.6667, 0.3304], ["N", 0.8333, 1.0, 0.3304], ["N", 0.6667, 0.1667, 0.3304], ["N", 0.8333, 0.5, 0.3304], ["N", 0.0, 0.8333, 0.3304], ["N", 1.0, 0.3333, 0.3304], ["H", 0.3333, 1.0, 0.3106], ["H", 0.1667, 0.1667, 0.3106], ["H", 0.3333, 0.5, 0.3106], ["H", 0.5, 0.8333, 0.3106], ["H", 0.6667, 0.6667, 0.3106], ["H", 0.6667, 0.1667, 0.3106], ["H", 0.8333, 0.5, 0.3106], ["H", 0.0, 0.8333, 0.3106], ["H", 1.0, 0.3333, 0.3106], ["Ga", 0.9977, 0.5027, 0.0], ["Ga", 0.1663, 0.8321, 0.0002], ["Ga", 0.9964, 0.9966, 0.9984], ["Ga", 0.1649, 0.3302, 0.0083], ["Ga", 0.3313, 0.6657, 0.9992], ["Ga", 0.3339, 0.1644, 0.9997], ["Ga", 0.4984, 0.4965, 0.9997], ["Ga", 0.6654, 0.8318, 0.0002], ["Ga", 0.4981, 0.995, 0.9992], ["Ga", 0.6647, 0.3309, 0.9979], ["Ga", 0.8315, 0.6653, 0.002], ["Ga", 0.8381, 0.1674, 0.9968], ["N", 0.1668, 0.6668, 0.0126], ["N", 0.3328, 0.9973, 0.0124], ["N", 0.1641, 0.1623, 0.0128], ["N", 0.3331, 0.4992, 0.0125], ["N", 0.4977, 0.8295, 0.0131], ["N", 0.4985, 0.3293, 0.0125], ["N", 0.6647, 0.6646, 0.0129], ["N", 0.8342, 0.0007, 0.0117], ["N", 0.6681, 0.1654, 0.0105], ["N", 0.8298, 0.4962, 0.0129], ["N", 0.9993, 0.8326, 0.0127], ["N", 1.0, 0.3365, 0.0127], ["Ga", 0.1671, 0.6672, 0.0501], ["Ga", 0.3338, 0.9992, 0.05], ["Ga", 0.1663, 0.1633, 0.051], ["Ga", 0.336, 0.5028, 0.0509], ["Ga", 0.4999, 0.8334, 0.0502], ["Ga", 0.5005, 0.3326, 0.0499], ["Ga", 0.6666, 0.667, 0.0504], ["Ga", 0.8335, 0.0004, 0.0495], ["Ga", 0.6668, 0.1666, 0.0489], ["Ga", 0.832, 0.4988, 0.0503], ["Ga", 0.0001, 0.8334, 0.0503], ["Ga", 0.997, 0.3336, 0.0509], ["N", 0.0, 0.5, 0.0628], ["N", 0.1667, 0.8333, 0.0628], ["N", 0.0, 0.0, 0.0628], ["N", 0.1667, 0.3333, 0.0628], ["N", 0.3333, 0.6667, 0.0628], ["N", 0.3333, 0.1667, 0.0628], ["N", 0.5, 0.5, 0.0628], ["N", 0.6667, 0.8333, 0.0628], ["N", 0.5, 0.0, 0.0628], ["N", 0.6667, 0.3333, 0.0628], ["N", 0.8333, 0.6667, 0.0628], ["N", 0.8333, 0.1667, 0.0628], ["Ga", 0.0, 0.5, 0.1008], ["Ga", 0.1667, 0.8333, 0.1008], ["Ga", 0.0, 0.0, 0.1008], ["Ga", 0.1667, 0.3333, 0.1008], ["Ga", 0.3333, 0.6667, 0.1008], ["Ga", 0.3333, 0.1667, 0.1008], ["Ga", 0.5, 0.5, 0.1008], ["Ga", 0.6667, 0.8333, 0.1008], ["Ga", 0.5, 0.0, 0.1008], ["Ga", 0.6667, 0.3333, 0.1008], ["Ga", 0.8333, 0.6667, 0.1008], ["Ga", 0.8333, 0.1667, 0.1008], ["N", 0.1667, 0.6667, 0.1132], ["N", 0.3333, 1.0, 0.1132], ["N", 0.1667, 0.1667, 0.1132], ["N", 0.3333, 0.5, 0.1132], ["N", 0.5, 0.8333, 0.1132], ["N", 0.5, 0.3333, 0.1132], ["N", 0.6667, 0.6667, 0.1132], ["N", 0.8333, 1.0, 0.1132], ["N", 0.6667, 0.1667, 0.1132], ["N", 0.8333, 0.5, 0.1132], ["N", 0.0, 0.8333, 0.1132], ["N", 1.0, 0.3333, 0.1132], ["Ga", 0.1667, 0.6667, 0.1512], ["Ga", 0.3333, 1.0, 0.1512], ["Ga", 0.1667, 0.1667, 0.1512], ["Ga", 0.3333, 0.5, 0.1512], ["Ga", 0.5, 0.8333, 0.1512], ["Ga", 0.5, 0.3333, 0.1512], ["Ga", 0.6667, 0.6667, 0.1512], ["Ga", 0.8333, 1.0, 0.1512], ["Ga", 0.6667, 0.1667, 0.1512], ["Ga", 0.8333, 0.5, 0.1512], ["Ga", 0.0, 0.8333, 0.1512], ["Ga", 1.0, 0.3333, 0.1512], ["N", 0.0, 0.5, 0.1636], ["N", 0.1667, 0.8333, 0.1636], ["N", 0.0, 0.0, 0.1636], ["N", 0.1667, 0.3333, 0.1636], ["N", 0.3333, 0.6667, 0.1636], ["N", 0.3333, 0.1667, 0.1636], ["N", 0.5, 0.5, 0.1636], ["N", 0.6667, 0.8333, 0.1636], ["N", 0.5, 0.0, 0.1636], ["N", 0.6667, 0.3333, 0.1636], ["N", 0.8333, 0.6667, 0.1636], ["N", 0.8333, 0.1667, 0.1636], ["Ga", 0.0, 0.5, 0.2016], ["Ga", 0.1667, 0.8333, 0.2016], ["Ga", 0.0, 0.0, 0.2016], ["Ga", 0.1667, 0.3333, 0.2016], ["Ga", 0.3333, 0.6667, 0.2016], ["Ga", 0.3333, 0.1667, 0.2016], ["Ga", 0.5, 0.5, 0.2016], ["Ga", 0.6667, 0.8333, 0.2016], ["Ga", 0.5, 0.0, 0.2016], ["Ga", 0.6667, 0.3333, 0.2016], ["Ga", 0.8333, 0.6667, 0.2016], ["Ga", 0.8333, 0.1667, 0.2016], ["N", 0.1667, 0.6667, 0.214], ["N", 0.3333, 1.0, 0.214], ["N", 0.1667, 0.1667, 0.214], ["N", 0.3333, 0.5, 0.214], ["N", 0.5, 0.8333, 0.214], ["N", 0.5, 0.3333, 0.214], ["N", 0.6667, 0.6667, 0.214], ["N", 0.8333, 1.0, 0.214], ["N", 0.6667, 0.1667, 0.214], ["N", 0.8333, 0.5, 0.214], ["N", 0.0, 0.8333, 0.214], ["N", 1.0, 0.3333, 0.214], ["H", 0.3333, 1.0, 0.2338], ["H", 0.1667, 0.1667, 0.2338], ["H", 0.3333, 0.5, 0.2338], ["H", 0.5, 0.8333, 0.2338], ["H", 0.6667, 0.6667, 0.2338], ["H", 0.6667, 0.1667, 0.2338], ["H", 0.8333, 0.5, 0.2338], ["H", 0.0, 0.8333, 0.2338], ["H", 1.0, 0.3333, 0.2338], ["O", 0.1556, 0.7798, 0.7973], ["O", 0.8463, 0.3833, 0.5713], ["Ba", 0.2628, 0.6523, 0.8229], ["Al", 0.182, 0.4463, 0.7055], ["O", 0.1754, 0.8886, 0.7299], ["Ba", 0.4666, 0.6019, 0.8963], ["O", 0.8282, 0.649, 0.9654], ["O", 0.9839, 0.6799, 0.9186], ["Al", 0.4938, 0.8126, 0.953], ["O", 0.7315, 0.9827, 0.7782], ["O", 0.6622, 0.3489, 0.9621], ["O", 0.5793, 0.2308, 0.8965], ["Al", 0.5519, 0.1433, 0.8679], ["O", 0.865, 0.9778, 0.8855], ["Al", 0.1528, 0.158, 0.5927], ["Ba", 0.9111, 0.2573, 0.7493], ["Al", 0.5738, 0.8497, 0.7919], ["O", 0.1902, 0.5452, 0.8982], ["Ba", 0.2622, 0.8034, 0.908], ["O", 0.3128, 0.1838, 0.5808], ["Ba", 0.9083, 0.9598, 0.6435], ["O", 0.6044, 0.7066, 0.7997], ["O", 0.4042, 0.9699, 0.8637], ["O", 0.5405, 0.5375, 0.5805], ["O", 0.9471, 0.2788, 0.8875], ["O", 0.3387, 0.6618, 0.9636], ["O", 0.6756, 0.0691, 0.8646], ["Al", 0.9873, 0.0895, 0.708], ["O", 0.191, 0.0078, 0.9178], ["O", 0.6503, 0.8274, 0.9651], ["O", 0.994, 0.8475, 0.8291], ["O", 0.7213, 0.287, 0.7724], ["Ba", 0.1772, 0.6814, 0.7518], ["Ba", 0.9102, 0.7597, 0.7287], ["Ba", 0.4895, 0.8558, 0.6175], ["Al", 0.1011, 0.2709, 0.8264], ["Al", 0.1611, 0.9914, 0.951], ["O", 0.487, 0.7993, 0.6804], ["O", 0.0079, 0.8031, 0.6259], ["O", 0.0159, 0.9801, 0.6866], ["Al", 0.0008, 0.8308, 0.5933], ["O", 0.01, 0.9879, 0.9631], ["Ba", 0.1242, 0.0555, 0.8725], ["O", 0.4885, 0.3968, 0.6447], ["O", 0.6475, 0.5743, 0.8635], ["Ba", 0.4956, 0.21, 0.6158], ["Al", 0.9811, 0.7251, 0.8057], ["Ba", 0.3312, 0.0353, 0.8081], ["O", 0.3047, 0.1363, 0.9652], ["Al", 0.798, 0.4704, 0.778], ["Ba", 0.3389, 0.467, 0.6133], ["Ba", 0.7619, 0.2009, 0.8145], ["Ba", 0.5778, 0.8303, 0.7311], ["O", 0.8724, 0.7471, 0.7805], ["Al", 0.858, 0.1178, 0.8716], ["Al", 0.664, 0.5055, 0.953], ["O", 0.1445, 0.1721, 0.6256], ["O", 0.2304, 0.3151, 0.8927], ["Al", 0.9881, 0.6651, 0.9515], ["Ba", 0.6022, 0.6052, 0.6683], ["O", 0.8934, 0.5387, 0.8069], ["Al", 0.3257, 0.648, 0.6743], ["Ba", 0.1129, 0.4041, 0.9418], ["O", 0.2241, 0.2142, 0.8219], ["Ba", 0.6376, 0.0685, 0.6759], ["Ba", 0.6818, 0.1397, 0.9334], ["Ba", 0.7515, 0.803, 0.8449], ["O", 0.6788, 0.8469, 0.5794], ["O", 0.4238, 0.0292, 0.6496], ["O", 0.3391, 0.4994, 0.6859], ["Ba", 0.7974, 0.4976, 0.8878], ["O", 0.6356, 0.4771, 0.7817], ["O", 0.535, 0.9294, 0.8183], ["O", 0.2806, 0.6365, 0.6414], ["O", 0.5127, 0.831, 0.9197], ["Ba", 0.2711, 0.241, 0.6713], ["O", 0.3516, 0.1541, 0.7096], ["Al", 0.2306, 0.0662, 0.7351], ["O", 0.551, 0.0562, 0.5807], ["O", 0.5063, 0.4861, 0.9649], ["Ba", 0.2927, 0.3734, 0.7709], ["O", 0.0146, 0.9927, 0.5808], ["O", 0.121, 0.2881, 0.5791], ["O", 0.1812, 0.4486, 0.7391], ["O", 0.652, 0.7194, 0.6257], ["O", 0.4712, 0.7414, 0.8573], ["O", 0.0692, 0.2683, 0.6973], ["O", 0.1366, 0.826, 0.9637], ["O", 0.9415, 0.1354, 0.8405], ["Ba", 0.4058, 0.2737, 0.9233], ["Ba", 0.56, 0.314, 0.74], ["Al", 0.6856, 0.654, 0.7761], ["Ba", 0.9766, 0.0123, 0.7894], ["O", 0.8854, 0.5322, 0.7479], ["O", 0.5669, 0.2299, 0.8389], ["O", 0.1284, 0.8051, 0.5789], ["O", 0.4911, 0.9652, 0.9642], ["O", 0.006, 0.5299, 0.9648], ["Ba", 0.8173, 0.8415, 0.929], ["Al", 0.6757, 0.6973, 0.5931], ["Al", 0.131, 0.3903, 0.8806], ["O", 0.0726, 0.0815, 0.7375], ["O", 0.6501, 0.6591, 0.7428], ["O", 0.8103, 0.0391, 0.7129], ["O", 0.1807, 0.6039, 0.6951], ["O", 0.1599, 0.4175, 0.8464], ["O", 0.6548, 0.5382, 0.9207], ["Al", 0.5192, 0.9117, 0.8525], ["O", 0.8331, 0.7042, 0.5801], ["O", 0.8835, 0.201, 0.963], ["Ba", 0.8187, 0.1383, 0.5926], ["O", 0.7451, 0.0747, 0.635], ["Ba", 0.2173, 0.8923, 0.6784], ["Ba", 0.0898, 0.6127, 0.6112], ["Ba", 0.5108, 0.4181, 0.8297], ["O", 0.0572, 0.2966, 0.7944], ["O", 0.3244, 0.1539, 0.7638], ["O", 0.3041, 0.6494, 0.5829], ["O", 0.4223, 0.7668, 0.7728]]}, "definitions": "The barrier for holes is the channel's valence edge less the insulator's, and that for electrons is the insulator's conduction edge less the channel's. By our own rule, the glass's valence edge passes over one filled level for every 20 anions, which in oxides usually puts it 0.2 to 0.7 eV under the highest, and with nitrogen can put it further. Its conduction edge passes over up to as many empty levels that are spread over fewer than ten atoms.", "notes_on_the_results": {"known_limit": "Against 12 measured cases on GaN and SiC, ten of this method's conduction edges were within about 0.8 eV, as often high as low. MgO's was about 3 eV too low, and that of an oxide of Al and Ti 1.5 eV too high. So a change in the barrier for electrons between insulators was no better than predicting none. "}, "run_times": ["r²SCAN and HSE06 on the channel's crystal (4 atoms): 11 s on 16 vCPUs (Intel Xeon).", "melt, quench and vibrations of the glass with PET-MAD, 6 runs (99 atoms): 1,309 to 2,111 s each on 4 vCPUs (AMD EPYC).", "r²SCAN relaxation of the glass in the DFT code, 6 runs (99 atoms): 98 to 584 s each on 16 vCPUs (AMD EPYC).", "levels of the glass in the DFT code, once with HSE06 and twice with dielectric-dependent PBE0, 6 runs (99 atoms): 202 to 371 s each on 16 vCPUs (AMD EPYC).", "melt and quench of the insulator on the channel with PET-MAD, 10 runs (287 atoms): 1,217 to 4,203 s each on 16 vCPUs (AMD EPYC).", "r²SCAN relaxation of the stack in the DFT code, 10 runs (377 atoms): 624 to 1,492 s each on 16 vCPUs (AMD EPYC, Intel Xeon)."]}